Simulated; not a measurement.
{"formula": "C7H8O2S", "space_group": "P-1", "property": "effective masses", "method": {"name": "r²SCAN+rVV10 without spin–orbit coupling or phonons, as the bare bands' conductivity masses, averaged over each edge's carriers at 300 K", "program": "The DFT code and BoltzTraP2 26.3.1"}, "notes": ["A carrier's mass is the harmonic mean over directions.", "The distance to the next band is the least at one k-point, among the states within 0.1 eV of the edge.", "Coordinates of k are in the reciprocal axes of the conventional cell.", "The remaining notes are on the crystal's structure and ground state.", "In a crystal of molecules, the gap in r²SCAN+rVV10 was typically 35 to 45% narrower than by G₀W₀ in our tests."], "structure": {"cell": {"a": 7.462, "b": 7.532, "c": 7.836, "alpha": 61.42, "beta": 63.9, "gamma": 89.05}, "sites": [["C", "2i", 0.0115, 0.2708, 0.0064], ["C", "2i", 0.0465, 0.7486, 0.1383], ["C", "2i", 0.0488, 0.7695, 0.427], ["C", "2i", 0.0682, 0.2403, 0.6717], ["C", "2i", 0.2353, 0.3063, 0.9406], ["C", "2i", 0.2481, 0.765, 0.3121], ["C", "2i", 0.3656, 0.2109, 0.412], ["H", "2i", -0.0078, 0.7753, 0.5766], ["H", "2i", 0.257, 0.3544, 0.0422], ["H", "2i", 0.2837, 0.1616, 0.9674], ["H", "2i", 0.2842, 0.0663, 0.4508], ["H", "2i", 0.3304, 0.4242, 0.764], ["H", "2i", 0.37, 0.3443, 0.2655], ["H", "2i", 0.3688, 0.7683, 0.3523], ["H", "2i", 0.522, 0.2049, 0.3809], ["O", "2i", 0.1199, 0.7401, 0.8213], ["O", "2i", 0.267, 0.2372, 0.5993], ["S", "2i", 0.2981, 0.7534, 0.0839]], "relaxed_in": "r²SCAN+rVV10", "starting_structure": "a measured one from the Crystallography Open Database"}, "values": {"electron_mass_mₑ": 3.3, "electron_masses_by_direction_mₑ": {"at 3° from [110]": 1.8, "at 16° from [1−10]": 4.6, "at 16° from the normal to the ab plane": 8.8}, "electron_density_of_states_mass_mₑ": 5.1, "effective_density_of_conduction_states_at_300_K_per_cm3": 2.9e+20, "conduction_bottom_at": "near k = (0.11, −0.14, 0.19)", "distance_to_the_next_conduction_band_eV": 0.23, "hole_mass_mₑ": 4.2, "hole_masses_by_direction_mₑ": {"at 19° from [11−1]": 2.3, "at 12° from a": 4.3, "at 12° from [011]": 29}, "hole_density_of_states_mass_mₑ": 5.2, "effective_density_of_valence_states_at_300_K_per_cm3": 2.9e+20, "valence_top_at": "zone-boundary point k = (0, 0.5, 0)", "distance_to_the_next_valence_band_eV": 0.28}, "ground_state": {"method": "r²SCAN+rVV10", "program": "dft", "energy_above_hull_meV_per_atom": 213, "magnetic_order": "none"}, "notes_on_the_results": {"notes": ["The remaining notes are on the crystal's structure and ground state.", "Its volume ends 9% smaller than in the measured structure from which it began. The calculation leaves out thermal and zero-point expansion."], "on_the_method": {"known_error": "We have no test on crystals of molecules or on bands as narrow as its electrons' and holes', whose masses depend strongly on the functional, and whose real carriers often hop as small polarons."}}, "run_times": {"this_property": ["r²SCAN+rVV10 single point with band energies, 6 runs (36 atoms, 3×3×3 k-mesh): from 5 s (bands at 1 k-point) to 28 s (bands at 92 k-points) on 16 vCPUs (AMD EPYC), summing to 96 s.", "BoltzTraP2, band interpolation and Boltzmann transport (36 atoms, 4 bands, 377 irreducible k-points): 8 s on 4 vCPUs (AMD EPYC).", "Together these used 26 vCPU-minutes."]}}